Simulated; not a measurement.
{"formula": "HfZrO4", "space_group": "P-1", "property": "a dopant's or impurity's charge states, levels and formation energy", "of": {"defect": "Sb on Zr's site"}, "series": ["Guests on Zr's site in HfZrO4 (P-1)", "Sb on Zr's site in different crystals"], "results": {"r²SCAN": {"method": {"name": "r²SCAN supercell at one k-point, searched from several starting structures in PBEsol, corrected for its size, and set against HSE06's band edges, with the energies of the states that are stable or nearly so from a larger supercell of 144 atoms", "program": "VASP 6.6.1 for the supercells and the alignment of the band edges, and our DFT code for the host's permittivities, gap in HSE06 and competing phases, with our own scripts for the search, the relaxations and the size correction", "known_error": "As it's run here, 16 levels of single donors were 0.12 eV from measured ones on average, or 39% of their mean depth. It gave no value for 4 more, which may be the harder ones. The tests of the method as it's run here weren't blind: the calculation, and our rules for which values count, were refined after results on those cases had been seen, though nothing was fitted to them. With earlier builds and no larger supercell, a blind test missed our pass mark on 20 donors, whose depths were 0.15 eV from measured ones on average (75% of the mean depth). Formation energies were checked only for 8 interstitial 3d metals in Si, and were 0.43 eV (16%) from measured ones on average, and mostly too low.", "formation_energies": "They are VASP's, all raised by 0.04 eV, which is our DFT code's difference from it on single points at a charge of +1, each with its own elements. That is because VASP's PAW files here are lighter. At a charge of −1 the shifted energy still lies about 0.12 eV below our DFT code's."}, "values": {"host_band_gap_in_HSE06_eV": 5.38, "stable_charges": [1, -1], "transition_levels": [{"charges": "+1/-1", "above_valence_band_eV": 3.12, "below_conduction_band_eV": 2.26}], "formation_energy_with_fermi_level_at_valence_band_top_eV": {"+1": -2.06, "0": 1.29, "-1": 4.19}, "formation_energy_with_fermi_level_in_mid_gap_eV": 0.63, "growth_for_these_energies": {"favours_the_defect": "most", "chemical_potentials_from_elements_at_0_K_eV": {"Sb": -0.57, "Zr": -7.32}, "in_equilibrium_with": ["solid SbO₂ from the Materials Project", "solid ZrO₂ from the Materials Project"]}, "capture_of_a_carrier": {"charge_before": -1, "captures": "hole", "zero_phonon_line_eV": 2.89, "relaxation_energy_eV": 0.95, "mean_phonon_energy_meV": 64, "huang_rhys_factor": 14.9, "classical_barrier_to_nonradiative_capture_eV": 1.0, "emission_peak_if_radiative_eV": 1.95, "emission_width_at_300_K_eV": 0.63}}, "bader_charges": {"method": "Bader's partition of r²SCAN's density in our DFT code, on VASP's structures and spins, in units of e. They are usually much smaller than formal charges.", "by_the_cell's_charge": {"+1": {"guest": 3.05, "atom_that_it_replaces": 2.69, "nearest_neighbours": [{"element": "O", "count": 7, "mean_charge": -1.33, "in_the_perfect_crystal": -1.36}]}, "−1": {"guest": 2.07, "atom_that_it_replaces": 2.69, "nearest_neighbours": [{"element": "O", "count": 6, "mean_charge": -1.35, "in_the_perfect_crystal": -1.35}]}}}, "second_code": {"method": "Our DFT code repeated the stable states in r²SCAN as single points on VASP's structures and spins, with its own PAW files and its own energies of the elements. It then searched each for a lower electronic state, with the spin free and the atoms held. The structures, the band edges, any change in a larger supercell and any hydrogen-like estimate are taken from the first calculation, so those aren't checked.", "levels_above_valence_band": {"(+1/−1)": {"VASP_eV": 3.12, "dft_eV": 3.18, "difference_as_percent_of_the_gap": 1.1}}, "formation_energy_from_the_elements_in_mid_gap": {"VASP_eV": 7.34, "dft_eV": 7.38, "difference_as_percent": 0.6}, "search_by_charge": {"+1": "It found no state more than 0.05 eV lower.", "−1": "It found no state more than 0.05 eV lower."}}, "g0w0": {"method": "Our DFT code ran G₀W₀ from r²SCAN, without spin–orbit coupling, on the host's own cell, with a k-mesh of 3×3×3, and on the defect's closed shells, with the supercell's 72 sites and one k-point. A closed shell's quasiparticle gives the level with the atoms held, and our own code corrects that for the cell's size, taking its charge as a point. VASP's energy of the relaxation that follows is added where an electron leaves, and subtracted where one arrives. A level that takes several electrons at once is the mean of its steps. These levels weren't converged in the cell's size or checked against measurements, and a d or f level can depend strongly on the functional from which G₀W₀ starts.", "host's_gap_eV": 5.74, "levels": {"(+1/−1)": {"r²SCAN's_level_as_percent_of_HSE06's_gap": 58, "G₀W₀'s_level_above_its_valence_band_eV": 3.18, "as_percent_of_its_gap": 55, "steps": [{"from_charge": 1, "to_charge": 0, "G₀W₀'s_level_with_the_atoms_held_eV": 4.7, "r²SCAN's_relaxation_energy_eV": 1.16, "change_in_a_larger_supercell_eV": -0.01}, {"from_charge": -1, "to_charge": 0, "G₀W₀'s_level_with_the_atoms_held_eV": 1.92, "r²SCAN's_relaxation_energy_eV": 0.95, "change_in_a_larger_supercell_eV": -0.02}]}}}}, "HSE06": {"method": {"name": "HSE06 supercell at one k-point, with the atoms relaxed from where r²SCAN left them after a search in PBEsol, and corrected for its size, with r²SCAN's changes of energy in a larger supercell of 144 atoms", "program": "Our DFT code, after the semilocal runs in VASP 6.6.1, with our own scripts for the search, the relaxations and the size correction", "known_error": "As it's run here, 19 levels of single donors were 0.10 eV from measured ones on average, or 32% of their mean depth. It gave no value for 1 more, which may be the harder ones. The tests of the method as it's run here weren't blind: the calculation, and our rules for which values count, were refined after results on those cases had been seen, though nothing was fitted to them. With an earlier build of VASP, no larger supercell and the atoms held, a blind test missed our pass mark on 20 donors, whose depths were 0.13 eV from measured ones on average (59% of the mean depth)."}, "values": {"host_band_gap_eV": 5.45, "stable_charges": [1, -1], "transition_levels": [{"charges": "+1/-1", "above_valence_band_eV": 3.19, "below_conduction_band_eV": 2.26}]}}, "DD-RSH-CAM": {"method": {"name": "DD-RSH-CAM supercell at one k-point, with the atoms relaxed from where r²SCAN left them after a search in PBEsol, and corrected for its size, with r²SCAN's changes of energy in a larger supercell of 144 atoms", "program": "Our DFT code, after the semilocal runs in VASP 6.6.1, with our own scripts for the search, the relaxations and the size correction", "known_error": "As it's run here, 20 levels of single donors were 0.15 eV from measured ones on average, or 50% of their mean depth, and mostly too deep. The tests of the method as it's run here weren't blind: the calculation, and our rules for which values count, were refined after results on those cases had been seen, though nothing was fitted to them. With an earlier build of VASP, no larger supercell and the atoms held, a blind test missed our pass mark on 17 donors, whose depths were 0.19 eV from measured ones on average (79% of the mean depth)."}, "values": {"host_band_gap_eV": 6.53, "stable_charges": [1, -1], "transition_levels": [{"charges": "+1/-1", "above_valence_band_eV": 3.93, "below_conduction_band_eV": 2.6}]}}}, "agreement": "The functionals r²SCAN, HSE06 and DD-RSH-CAM agree that this defect can turn positive (a donor level) or negative (an acceptor level), and that it is stable at a charge of +1 and −1. A level counts here however deep it is, and needn't dope the crystal. The one level that can be compared is (+1/−1): r²SCAN, HSE06 and DD-RSH-CAM put it 58%, 59% and 60% of the way up their gaps, and differ by 2% of the gap. These results aren't independent: the hybrids start from r²SCAN's structures and spins, or from each other's, and try no other charge, and r²SCAN takes HSE06's band edges.", "formation_energy_from_the_elements_in_mid_gap": {"about": "The guest comes from its element at 0 K, and any atom that it replaces returns to its own, so no compound limits their chemical potentials. The Fermi level is in the middle of HSE06's gap, and each method has its own lowest charge there. The elements have r²SCAN's structures and magnetic orders in each method, but for weak moments and moves worth under 0.05 eV, and any change that r²SCAN found in a larger supercell is added in each. Unless it's noted otherwise, the r²SCAN and rev-vdW-DF2 values are VASP's, shifted by our DFT code's difference from it on single points in r²SCAN. The HSE06 value comes from the same code and supercells as its levels, with no dispersion forces. The rev-vdW-DF2 value comes from single points in VASP on r²SCAN's structures and spins, at each charge within 0.5 eV of the lowest in r²SCAN. HSE06's and rev-vdW-DF2's formation energies haven't been checked against measurements. HSE06's value rests on elemental Zr, and a hybrid is poorly suited to a metal with partly filled d bands.", "r²SCAN": {"program": "VASP, shifted towards our DFT code", "charge": 1, "energy_eV": 7.38}, "HSE06": {"program": "our DFT code", "charge": 1, "energy_eV": 7.41, "by_charge_with_fermi_level_at_valence_band_top_eV": {"+1": 4.68, "−1": 11.06}}, "rev-vdW-DF2": {"program": "VASP, shifted towards our DFT code", "charge": 1, "energy_eV": 7.25}, "agreement": {"on_the_sign": "they agree", "spread_eV": 0.16, "spread_as_percent_of_the_mean_size": 2}}, "explaining_quantities": {"about": "These are for the first supercell, and the charges that came out stable, except those whose energy is only an estimate. Each functional relaxes from the last one's structure, and stops once it's predicted to gain under 8 meV more (16 in r²SCAN, after its first step), so distances may be a few hundredths of an Å off its own minimum, or still the last one's. One k-point can split bonds that should be equal, by as much as 6% for a soft centre in a narrow gap, and so a splitting of that size doesn't show a real distortion. A guest's move off its site may be false too. Orbitals are Kohn–Sham ones at the supercell's one k-point, which misses the band edges, and count from that functional's own valence-band top with no correction for the cell's charge, so they aren't transition levels. The nearest atoms needn't all be bonded.", "host_band_edges_on_r²SCAN's_structure_with_the_mean_potentials_aligned": {"r²SCAN": {"valence_band_top_eV": 0.0, "conduction_band_bottom_eV": 4.29}, "HSE06": {"valence_band_top_eV": -0.7, "conduction_band_bottom_eV": 4.68}}, "host_static_permittivity_in_r²SCAN_principal_values": [15.5, 19.6, 21.4], "r²SCAN": {"moments_and_shares": "within VASP's atomic spheres", "nearest_atoms_of_the_replaced_atom_Å": {"O": [2.06, 2.07, 2.15, 2.16, 2.18, 2.26, 2.27]}, "by_charge": {"+1": {"nearest_atoms_Å": {"O": [1.99, 2.0, 2.04, 2.06, 2.06, 2.14, 2.33]}, "guest_off_its_site_Å": 0.08, "largest_move_of_a_host_atom_Å": 0.13, "the_cell's_moment_μB": 0, "highest_filled_orbital": {"eV": -0.08, "percent_on_the_guest": 0}, "lowest_empty_orbital": {"eV": 3.42, "percent_on_the_guest": 32}}, "-1": {"nearest_atoms_Å": {"O": [2.06, 2.07, 2.12, 2.44, 2.44, 2.46, 2.55]}, "guest_off_its_site_Å": 0.15, "largest_move_of_a_host_atom_Å": 0.2, "the_cell's_moment_μB": 0, "highest_filled_orbital": {"eV": 1.7, "percent_on_the_guest": 32}, "lowest_empty_orbital": {"eV": 4.51, "percent_on_the_guest": 0}}}}, "HSE06": {"moments_and_shares": "Hirshfeld's and Voronoi's, in our DFT code", "nearest_atoms_of_the_replaced_atom_Å": {"O": [2.05, 2.06, 2.14, 2.16, 2.17, 2.26, 2.27]}, "by_charge": {"+1": {"nearest_atoms_Å": {"O": [1.96, 1.98, 2.0, 2.02, 2.03, 2.13, 2.54]}, "guest_off_its_site_Å": 0.14, "largest_move_of_a_host_atom_Å": 0.21, "the_cell's_moment_μB": 0, "highest_filled_orbital": {"eV": -0.09, "percent_on_the_guest": 0}, "lowest_empty_orbital": {"eV": 4.82, "percent_on_the_guest": 24}}, "-1": {"nearest_atoms_Å": {"O": [2.04, 2.05, 2.09, 2.46, 2.49, 2.49, 2.59]}, "guest_off_its_site_Å": 0.17, "largest_move_of_a_host_atom_Å": 0.23, "the_cell's_moment_μB": 0, "highest_filled_orbital": {"eV": 1.93, "percent_on_the_guest": 31}, "lowest_empty_orbital": {"eV": 5.69, "percent_on_the_guest": 0}}}}, "DD-RSH-CAM": {"moments_and_shares": "Hirshfeld's and Voronoi's, in our DFT code", "nearest_atoms_of_the_replaced_atom_Å": {"O": [2.05, 2.06, 2.13, 2.15, 2.16, 2.26, 2.28]}, "by_charge": {"+1": {"nearest_atoms_Å": {"O": [1.94, 1.97, 1.98, 2.0, 2.0, 2.12, 2.7]}, "guest_off_its_site_Å": 0.18, "largest_move_of_a_host_atom_Å": 0.27, "the_cell's_moment_μB": 0, "highest_filled_orbital": {"eV": -0.08, "percent_on_the_guest": 0}, "lowest_empty_orbital": {"eV": 6.15, "percent_on_the_guest": 21}}, "-1": {"nearest_atoms_Å": {"O": [2.02, 2.02, 2.05, 2.47, 2.54, 2.55, 2.62]}, "guest_off_its_site_Å": 0.21, "largest_move_of_a_host_atom_Å": 0.27, "the_cell's_moment_μB": 0, "highest_filled_orbital": {"eV": 2.14, "percent_on_the_guest": 34}, "lowest_empty_orbital": {"eV": 6.77, "percent_on_the_guest": 0}}}}}, "structure": {"host": {"relaxed_in": "r²SCAN", "relaxed_by": "our DFT code", "cell": {"a": 5.133, "b": 5.204, "c": 5.312, "alpha": 89.89, "beta": 80.57, "gamma": 89.85}, "sites": [["Hf", "2i", 0.2229, 0.4587, 0.2084], ["Zr", "2i", 0.2246, 0.0427, 0.7095], ["O", "2i", 0.0505, 0.7554, 0.9784], ["O", "2i", 0.052, 0.7403, 0.4782], ["O", "2i", 0.4289, 0.167, 0.3435], ["O", "2i", 0.4318, 0.3345, 0.8447]], "starting_structure": "an ordered model of a disordered alloy, made by putting other elements into a structure from the Materials Project or the Crystallography Open Database and relaxing it with the learned potential PET-OMat"}, "defect_in_r²SCAN": {"supercell_vectors_Å": [[-6.006, 5.199, -5.218], [-6.042, -5.209, -5.214], [-3.35, 0.023, 10.493]], "the_16_nearest_atoms_from_the_guest_by_charge_Å": {"+1": [["O", 1.68, -1.05, -0.21], ["O", 1.12, 1.47, 0.76], ["O", 0.7, 0.66, -1.8], ["O", -0.64, -1.37, 1.41], ["O", -1.53, 1.1, -0.84], ["O", -1.04, -1.49, -1.12], ["O", -1.14, 1.09, 1.71], ["Zr", 2.47, -0.42, -2.17], ["Hf", -0.46, 2.21, -2.56], ["Hf", -2.26, -2.58, 0.51], ["Hf", 0.4, 2.19, 2.69], ["Zr", -2.73, -0.44, -2.14], ["Hf", -2.24, 2.64, 0.53], ["O", -3.42, -1.09, -0.24], ["Zr", -1.81, -0.38, 3.12], ["O", 1.25, -1.94, -2.85]], "-1": [["O", 1.74, -1.06, -0.25], ["O", 1.07, 1.59, 0.77], ["O", 0.62, 0.67, -1.91], ["O", -0.88, -1.61, 1.6], ["O", -1.84, 1.23, -1.04], ["O", -1.33, -1.68, -1.21], ["O", -1.35, 1.16, 1.82], ["Zr", 2.36, -0.46, -2.18], ["Hf", -0.61, 2.17, -2.59], ["Hf", 0.3, 2.18, 2.67], ["Hf", -2.33, 2.58, 0.49], ["Hf", -2.37, -2.6, 0.5], ["Zr", -2.82, -0.44, -2.12], ["O", 1.12, -1.96, -2.85], ["Zr", -1.91, -0.43, 3.1], ["O", 2.01, -1.97, 2.38]]}}}, "notes": {"on all the methods": ["Charges from +1 to −1 were calculated, in a supercell of 72 atoms whose images lie 9.5 Å apart. There, at one mean-value k-point, away from Γ, VASP relaxed 43 defect structures with PBEsol, and then, with r²SCAN, the best at each charge that the defect held. A relaxation stops, often at its first step in the second functional, once it is predicted to gain under 4 meV more in the first or 8 meV in the second (16 after its first step), and that gain is counted. One that runs out of steps may have up to 50 meV left. The size correction (after Kumagai and Oba) uses a static permittivity of 16 to 21 by axis. Of the structures in PBEsol, 20 began from random distortions, at charges of +1, 0 and −1, and one of these came to no usable end. Where PBEsol left other forms near the best there, the lowest few were relaxed in r²SCAN too. Last, two in PBEsol began from the best structure of a nearby charge. That stage found no clearly lower state that is counted. Since the first supercell's size can decide between close structures, one more of them, at a charge of +1, was relaxed in r²SCAN in a larger one too. No clearly lower state came of that.", "Only the nearest neighbours are listed, so longer bonds may be left out.", "Every value leaves out spin–orbit coupling, which in r²SCAN hardly changes the host's gap.", "The host was relaxed with its symmetry kept. On a coarser k-mesh that both codes took, VASP's gap with the supercell's PAW files differs from our DFT code's in HSE06 by −0.027 eV (−0.5%), and in DD-RSH-CAM by −0.047 eV (−0.7%). The conduction-band bottom is set by our DFT code's gap, so depths below it from VASP's cells would change by as much against VASP's own.", "DD-RSH-CAM's share of exact exchange comes from the electronic permittivity in r²SCAN, and wasn't made self-consistent. Fitted to the screening in the random-phase approximation on r²SCAN's bands, its inverse range is 1.49 Å⁻¹.", "The search can still miss a lower structure. In 91 settled defects of a random sample, twelve further random starting structures at each charge that they held lowered the least energy at some Fermi level by over 0.1 eV in 11, in r²SCAN's first supercell. The median of those falls was 0.4 eV (17% of the gap), and the largest 1.9 eV. Counting unstable charges too, 27 of 424 states fell by over 0.1 eV. This record's values include no such further random structures.", "To scale any error here, 0.1 eV is 1.9% of this crystal's gap in HSE06. The tests and other runs of ours that the methods' notes cite mostly used earlier builds of the programs."], "on r²SCAN": ["Aligned by the mean electrostatic potential, HSE06's valence-band top lies 0.70 eV below r²SCAN's, and its conduction-band bottom 0.39 eV above r²SCAN's, whose gap is 4.29 eV with the supercell's settings. Unless it is said below, a deep level stays put while those edges move, so its depth changes by that edge's shift.", "With r²SCAN, VASP also relaxed the states that are stable or nearly so in a larger supercell, of 144 atoms whose images lie 12.4 Å apart, and corrected them likewise. That changed their energies by 0.00 eV at +1, −0.01 eV at 0 and −0.03 eV at −1. The results include those changes, while the structures and the relaxation that follows a capture are the first cell's. Any other charge takes the change of the nearest one that was repeated. Counting from the valence-band top, the first cell alone gave (+1/−1) at 3.14 eV.", "The level (+1/−1) takes more than one electron at once (negative U), and there the charge 0 lies 0.23 eV higher.", "At a charge of +1, it has 7 O at 1.99 to 2.33 Å, where Zr had 7 O at 2.05 to 2.27 Å. At a charge of −1, it has 6 O at 2.06 to 2.46 Å, where Zr had 7 O at 2.05 to 2.27 Å (of which 1 O is now 2.55 Å away).", "At a charge of −1 the defect can capture a hole from the valence-band top, which frees 2.89 eV. The atoms then move, by 1.8 amu^½ Å in mass-weighted distance, and give 0.95 eV to phonons, so the emission peaks at 1.95 eV. Of that relaxation, 0.31 eV is the correction for the cell's size, mostly for the ions' polarisation beyond it. The motion and its forces are only those within the cell. By the forces that set off that motion, the phonons' mean energy is 64 meV, and so the Huang–Rhys factor is 15. That makes the band 0.58 eV wide at half its height in the cold, and 0.63 eV at 300 K. The two states' parabolas cross 1.0 eV up, which is the classical barrier to capture without light. Any error in HSE06's gap passes into these energies. This capture is at the level (0/−1), 2.89 eV above the valence-band top and 2.49 eV below the conduction-band bottom. That isn't among the levels above, since the state at a charge of 0 misses being stable by 0.23 eV where it comes nearest. In that state, with one unpaired electron and 34% of the atoms' spin on one Sb, it has 7 O at 2.02 to 2.46 Å, where Zr had 7 O at 2.05 to 2.27 Å. Stiff modes rule the phonons' mean energy, so the Huang–Rhys factor is a lower bound. The hole is taken from its band's edge, though by this method it first traps itself in this crystal, by 0.35 eV, which would lower the zero-phonon line by as much. In our tests of an earlier version of this method in GaN, emission peaks were 0.15 to 0.9 eV too low, or 4 to 26% of its gap.", "O₂ is taken as no richer than at 1000 K and 1 bar, and all else is at 0 K. With the Fermi level less than 2.06 eV above the valence-band top, or less than 1.19 eV below the conduction-band bottom, its energy is below zero, so it would form until it had pushed the Fermi level back.", "HSE06 often makes so wide a gap too narrow, by a few tenths of an eV or, in the widest, by over 2 eV, so levels may lie further from one edge or both than is given, and one just inside the true gap may be missed. The edges' error also passes into the formation energies of charged states, and of those with a shallow or localised carrier.", "The chemical potentials rest on energies at 0 K in r²SCAN, by our DFT code, of the elements, the host and any competing phases, each relaxed within its symmetry and searched for lower magnetic states in small cells. Those phases were picked from lists of known and predicted crystals by earlier calculations and learned potentials' estimates, so one may have been missed. Unmeasured cells that seem to be only the host with a little of the guest weren't counted.", "The formation energy depends only on the difference between the two chemical potentials, and other pairs may give the same."], "on HSE06": ["Our DFT code then relaxed the perfect cell and three of the defect's structures in HSE06, on the same lattice. The perfect cell's atoms moved by up to 0.02 Å, which gained 0.10 eV, and the defect's structures were given the same moves beforehand. The valence-band top and the gap of 5.45 eV are HSE06's by our DFT code for the crystal's own cell, whose atoms were relaxed likewise, but on a k-mesh and with its symmetry kept. That widened the gap by 0.07 eV.", "At each structure's end our DFT code searched for a lower electronic state, with the net spin free. The atoms were held in that search, so it can miss a state that is lower only once they have moved. For the states that count it found none more than 0.03 eV lower.", "With r²SCAN, VASP also relaxed the states that are stable or nearly so in a larger supercell, of 144 atoms whose images lie 12.4 Å apart, and corrected them likewise. That changed their energies by 0.00 eV at +1, −0.01 eV at 0 and −0.03 eV at −1. HSE06 wasn't run in that cell, and its energies at those charges are given the same changes. Any other charge takes the change of the nearest one that was repeated.", "As the Fermi level rises through the gap, the defect's charge goes from +1 to −1. (+1/−1) lies 3.19 eV above the valence-band top and 2.26 eV below the conduction-band bottom. It takes more than one electron at once (negative U), and there the charge 0 lies 0.33 eV higher.", "Counting from the valence-band top, the study from r²SCAN's energies, in HSE06's gap of 5.38 eV on r²SCAN's structure, has (+1/−1) at 3.12 eV.", "At a charge of +1, it has 6 O at 1.96 to 2.13 Å, where Zr had 7 O at 2.04 to 2.27 Å (of which 1 O is now 2.54 Å away). At a charge of −1, it has 4 O at 2.04 to 2.46 Å, where Zr had 7 O at 2.04 to 2.27 Å (of which 3 O are now 2.49 to 2.59 Å away).", "The defect's own relaxation in HSE06 gained 0.06 eV at +1, 0.01 eV at 0 and 0.03 eV at −1.", "The following capture's numbers are only for information, and aren't settled, since one of its two states isn't counted as stable. At a charge of −1 the defect can capture a hole from the valence-band top, which frees 2.86 eV. The atoms then move, by 2.0 amu^½ Å in mass-weighted distance, and give 1.09 eV to phonons, so the emission peaks at 1.77 eV. Of that relaxation, 0.32 eV is the correction for the cell's size, mostly for the ions' polarisation beyond it. The motion and its forces are only those within the cell. By the forces that set off that motion, the phonons' mean energy is 65 meV, and so the Huang–Rhys factor is 17. That makes the band 0.63 eV wide at half its height in the cold, and 0.68 eV at 300 K. The two states' parabolas cross 0.71 eV up, which is the classical barrier to capture without light. Any error in HSE06's gap passes into these energies. This capture is at the level (0/−1), 2.86 eV above the valence-band top and 2.59 eV below the conduction-band bottom. That isn't among the levels above, since the state at a charge of 0 misses being stable by 0.33 eV where it comes nearest. In that state, with one unpaired electron and 33% of the atoms' spin on one Sb, it has 6 O at 2.01 to 2.27 Å, where Zr had 7 O at 2.04 to 2.27 Å (of which 1 O is now 2.49 Å away).", "HSE06 often makes so wide a gap too narrow, by a few tenths of an eV or, in the widest, by over 2 eV, so levels may lie further from one edge or both than is given, and one just inside the true gap may be missed."], "on DD-RSH-CAM": ["Our DFT code then relaxed the perfect cell and three of the defect's structures in DD-RSH-CAM, on the same lattice. The perfect cell's atoms moved by up to 0.06 Å, which gained 0.20 eV, and the defect's structures were given the same moves beforehand. The valence-band top and the gap of 6.53 eV are DD-RSH-CAM's by our DFT code for the crystal's own cell, whose atoms were relaxed likewise, but on a k-mesh and with its symmetry kept. That widened the gap by 0.14 eV. DD-RSH-CAM's share of exact exchange falls from 100% at short range to 21% at long range, which is the inverse of the crystal's electronic permittivity, and is half way between at 0.3 Å. Where a band edge is made of d levels whose shell isn't full, DD-RSH-CAM's gap can be far too wide: by 1 to 3 eV in the monoxides from MnO to NiO (Liu et al., 2020, J. Phys.: Condens. Matter 32, 015502). In our tests it is 0.7 eV too wide in TiO₂, whose shell is empty, and in LiCoO₂, whose cobalt has no moment, it is 6.5 eV where HSE06 gives 4.2.", "At each structure's end our DFT code searched for a lower electronic state, with the net spin free. The atoms were held in that search, so it can miss a state that is lower only once they have moved. For the states that count it found none more than 0.03 eV lower.", "With r²SCAN, VASP also relaxed the states that are stable or nearly so in a larger supercell, of 144 atoms whose images lie 12.4 Å apart, and corrected them likewise. That changed their energies by 0.00 eV at +1, −0.01 eV at 0 and −0.03 eV at −1. DD-RSH-CAM wasn't run in that cell, and its energies at those charges are given the same changes. Any other charge takes the change of the nearest one that was repeated.", "As the Fermi level rises through the gap, the defect's charge goes from +1 to −1. (+1/−1) lies 3.93 eV above the valence-band top and 2.60 eV below the conduction-band bottom. It takes more than one electron at once (negative U), and there the charge 0 lies 0.41 eV higher.", "Counting from the valence-band top, the study from r²SCAN's energies, in HSE06's gap of 5.4 eV, has (+1/−1) at 3.12 eV. That puts (+1/−1) 2.26 eV below HSE06's conduction-band bottom.", "At a charge of +1, it has 6 O at 1.94 to 2.12 Å, where Zr had 7 O at 2.04 to 2.28 Å (of which 1 O is now 2.70 Å away). At a charge of −1, it has 3 O at 2.02 to 2.05 Å, where Zr had 7 O at 2.04 to 2.28 Å (of which 4 O are now 2.47 to 2.62 Å away).", "The defect's own relaxation in DD-RSH-CAM gained 0.12 eV at +1, 0.03 eV at 0 and 0.07 eV at −1.", "The following capture's numbers are only for information, and aren't settled, since one of its two states isn't counted as stable. At a charge of −1 the defect can capture a hole from the valence-band top, which frees 3.52 eV. The atoms then move, by 2.2 amu^½ Å in mass-weighted distance, and give 1.20 eV to phonons, so the emission peaks at 2.32 eV. Of that relaxation, 0.33 eV is the correction for the cell's size, mostly for the ions' polarisation beyond it. The motion and its forces are only those within the cell. By the forces that set off that motion, the phonons' mean energy is 65 meV, and so the Huang–Rhys factor is 19. That makes the band 0.66 eV wide at half its height in the cold, and 0.71 eV at 300 K. The two states' parabolas cross 1.1 eV up, which is the classical barrier to capture without light. Any error in DD-RSH-CAM's gap passes into these energies. This capture is at the level (0/−1), 3.52 eV above the valence-band top and 3.01 eV below the conduction-band bottom. That isn't among the levels above, since the state at a charge of 0 misses being stable by 0.41 eV where it comes nearest. In that state, with one unpaired electron and 47% of the atoms' spin on one Sb and one O, it has 6 O at 1.99 to 2.31 Å, where Zr had 7 O at 2.04 to 2.28 Å (of which 1 O is now 2.54 Å away)."]}, "run_times": ["HSE06 single point, with a search for lower states, in our DFT code, 2 runs (72 atoms): 518 to 555 s each on 8 vCPUs (AMD EPYC, Intel Xeon).", "HSE06 relaxation, with a search for lower states, in our DFT code, 4 runs (72 atoms): 307 to 736 s each on 8 vCPUs (AMD EPYC).", "HSE06 band edges of the host in our DFT code (12 atoms): 26 s on 16 vCPUs (AMD EPYC).", "HSE06 relaxation of the host's own cell in our DFT code (12 atoms): 180 s on 8 vCPUs (Intel Xeon).", "HSE06 band edges of the host in our DFT code (12 atoms): 40 s on 8 vCPUs (AMD EPYC).", "DD-RSH-CAM single point, with a search for lower states, in our DFT code, 2 runs (72 atoms): 738 to 848 s each on 8 vCPUs (AMD EPYC, Intel Xeon).", "DD-RSH-CAM relaxation, with a search for lower states, in our DFT code, 4 runs (72 atoms): 609 to 1,709 s each on 8 vCPUs (AMD EPYC, Intel Xeon).", "DD-RSH-CAM band edges of the host in our DFT code (12 atoms): 32 s on 16 vCPUs (AMD EPYC).", "DD-RSH-CAM relaxation of the host's own cell in our DFT code (12 atoms): 278 s on 8 vCPUs (Intel Xeon).", "DD-RSH-CAM band edges of the host in our DFT code (12 atoms): 132 s on 8 vCPUs (AMD EPYC).", "HSE06 single point of a reference in our DFT code, 2 runs (2 atoms): 36 to 41 s each on 8 vCPUs (AMD EPYC).", "r²SCAN single point, with a search for lower states, in our DFT code, 3 runs (72 atoms): 38 to 143 s each on 8 vCPUs (AMD EPYC, Intel Xeon).", "r²SCAN single point of a reference in our DFT code, 2 runs (2 atoms): 5 to 8 s each on 8 vCPUs (AMD EPYC).", "G₀W₀ of the host in our DFT code (12 atoms): 14 s on 16 vCPUs (AMD EPYC).", "G₀W₀ of a doped supercell in our DFT code, 2 runs (72 atoms): 99 to 261 s each on 16 vCPUs (AMD EPYC)."]}